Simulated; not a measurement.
{"formula": "Pb8MnFe2F24", "space_group": "P2_1/c", "property": "electric field gradients and quadrupole couplings", "method": {"name": "r²SCAN+U (U = 1.7 eV on Mn and 2.5 eV on Fe)", "program": "dft", "known_error": "In our tests on 74 crystals, none a known magnet or with a U, 83 quadrupole couplings lay typically 10% from the measured ones, but small ones can be far off, and in four salts with nearly degenerate d orbitals Fe's Mössbauer splittings were mostly 1.6 to 3 times too large."}, "notes": ["The gradients are for atoms at rest. Vzz is the tensor's principal value of largest size. A coupling is the size of eQVzz/h, for the isotope's tabulated quadrupole moment Q (Stone, IAEA, INDC(NDS)-0833, 2021). A site's number counts its element's sites in the structure's order.", "Spin–orbit coupling is left out, which can move the gradients at and beside Pb. In our tests it moved some heavy elements' by next to nothing, and Bi's in Bi₂Se₃ by over half.", "We haven't compared a gradient at Pb1, Pb2, Pb3 and Pb4 with measurement, so the known error doesn't cover it.", "The gradients are those of the magnetic state, whose order, uneven filling of the orbitals or slight distortion can give a site a gradient or an asymmetry that the structure's symmetry forbids. Where it makes a site's atoms differ, the largest is given. An NQR line leaves out the hyperfine field of that order, which would split it.", "The remaining notes are on the crystal's structure and ground state.", "In our tests on five chlorides and bromides, the gap in r²SCAN with a U was up to 1.5 eV too narrow. We have tested no fluoride, whose gap may be several eV too narrow.", "r²SCAN+U can choose the wrong magnetic order, or give one to a crystal that really has none."], "caution": "Some of these results are doubtful; see the notes after them.", "structure": {"cell": {"a": 9.394, "b": 5.63, "c": 20.142, "beta": 104.83}, "sites": [["Pb", "4e", 0.0969, -0.001, 0.8217], ["Pb", "4e", 0.1737, 0.0257, 0.6316], ["Pb", "4e", 0.3593, 0.5255, 0.7759], ["Pb", "4e", 0.439, 0.5029, 0.5878], ["Mn", "2a", 0, 0, 0], ["Fe", "4e", 0.2526, 0.5013, 0.9538], ["F", "4e", 0.1087, 0.6856, 0.9869], ["F", "4e", 0.1288, 0.2164, 0.9508], ["F", "4e", 0.1263, 0.7415, 0.2266], ["F", "4e", 0.1305, 0.246, 0.2282], ["F", "4e", 0.1355, 0.5708, 0.8603], ["F", "4e", 0.1402, 0.0577, 0.0959], ["F", "4e", 0.3427, 0.0713, 0.5491], ["F", "4e", 0.3564, 0.561, 0.321], ["F", "4e", 0.3687, 0.7125, 0.457], ["F", "4e", 0.3782, 0.1818, 0.4114], ["F", "4e", 0.3892, 0.2396, 0.6836], ["F", "4e", 0.3915, 0.7485, 0.1806]], "relaxed_in": "r²SCAN+U (U = 1.7 eV on Mn and 2.5 eV on Fe)", "starting_structure": "a measured one from the Crystallography Open Database"}, "values": {"sites": {"Pb1": {"Vzz_1e21_V_per_m2": -7.51, "asymmetry": 0.54}, "Pb2": {"Vzz_1e21_V_per_m2": -11.2, "asymmetry": 0.24}, "Pb3": {"Vzz_1e21_V_per_m2": -7.13, "asymmetry": 0.68}, "Pb4": {"Vzz_1e21_V_per_m2": -14.7, "asymmetry": 0.36}, "Mn": {"Vzz_1e21_V_per_m2": -2.99, "asymmetry": 0.71, "Vzz_axis": "towards a neighbouring F", "isotope": "55Mn", "quadrupole_coupling_size_MHz": 23.9, "highest_NQR_line_MHz": 6.63}, "Fe": {"Vzz_1e21_V_per_m2": -1.48, "asymmetry": 0.44}, "F1": {"Vzz_1e21_V_per_m2": 8.16, "asymmetry": 0.08}, "F2": {"Vzz_1e21_V_per_m2": 7.94, "asymmetry": 0.25}, "F3": {"Vzz_1e21_V_per_m2": 1.4, "asymmetry": 0.79}, "F4": {"Vzz_1e21_V_per_m2": 1.61, "asymmetry": 0.88}, "F5": {"Vzz_1e21_V_per_m2": 4.72, "asymmetry": 0.23}, "F6": {"Vzz_1e21_V_per_m2": 2.87, "asymmetry": 0.52}, "F7": {"Vzz_1e21_V_per_m2": 5.72, "asymmetry": 0.54}, "F8": {"Vzz_1e21_V_per_m2": 3.69, "asymmetry": 0.95}, "F9": {"Vzz_1e21_V_per_m2": 7.64, "asymmetry": 0.31}, "F10": {"Vzz_1e21_V_per_m2": 7.65, "asymmetry": 0.4}, "F11": {"Vzz_1e21_V_per_m2": 2.31, "asymmetry": 0.46}, "F12": {"Vzz_1e21_V_per_m2": 2.7, "asymmetry": 0.82}}}, "ground_state": {"method": "r²SCAN+U", "program": "dft", "energy_above_hull_meV_per_atom": 0, "magnetic_order": "ferrimagnetic", "kind_of_order_is_decided_in_this_method": false}, "notes_on_the_results": {"notes": ["By Löwdin's projections, Mn's d orbitals hold 5.18 electrons, and dxy + dx²−y² − (dxz + dyz)/2 − dz² is −0.02, with z along the axis of Vzz. These counts move charge from anions to cations, so they compare only between sites with like neighbours, and to about 0.03 electron. A positive imbalance makes Vzz more positive, but uneven p orbitals, which aren't counted, often outweigh it.", "Where the asymmetry is near 1, Vzz's sign and axis say little.", "The remaining notes are on the crystal's structure and ground state.", "The magnetic order is undecided, since the lowest states are too close to rank with confidence."]}, "run_times": {"this_property": ["r²SCAN+U single point with electric field gradients (70 atoms, 40 k-points, spin-polarised): 8.0 min on 16 vCPUs (Intel Xeon).", "r²SCAN+U single point (70 atoms, 40 k-points, spin-polarised): 12 min on 16 vCPUs (Intel Xeon).", "Together these used 5.3 vCPU-hours."]}}